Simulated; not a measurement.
{"formula": "AgBiOTe", "space_group": "P4/nmm", "property": "orbital make-up of the electronic states", "method": {"name": "r²SCAN, with Löwdin's projections of the states", "program": "our DFT code", "known_error": "In our tests on 61 crystals, our DFT code and VASP agreed within 0.05 eV on a centre and 1 point on a share nine times in ten, but another choice of orbitals often changes a share by 10 to 60% of itself, and typically moves a centre by 0.1 eV, or by 0.3 for an early metal's d and 0.7 for a metal's p."}, "notes": ["Our DFT code projects the states on free atoms' orbitals, made orthogonal by Löwdin's method, and our own script averages over energy, so counts and shares are approximate.", "A shell's centre is the mean energy of the middle 80% of its filled states, over all its element's atoms, and its marks are the means around their 10% and 90% points. Its count includes its share of the bonds, so a formally empty shell has one too.", "What a shell has below the lowest energy that is counted, as in the 2s bands of N, O and F, is left out, so its count can be short.", "Energies are from the valence-band top, and states are counted down to −12 eV, or −17 for Bi 6s and Te 5s. A shell may have gaps between its marks, so its centre is a mean and needn't be a level. Weight in a distant band can pull a mark far out, and the centre too.", "The shares of the highest filled and the lowest empty state are means over any states that are degenerate with them. Those within 0.3 eV can differ, since a flatter band nearby can outweigh that state.", "The rest of the states lies in shells that aren't named, such as most elements' outer s, or in no orbital, as between the atoms. Most metals' empty p shells aren't projected on, so their neighbours' counts and shares take in part of that weight.", "These states are calculated without spin–orbit coupling, which would split Bi 6p and Te 5p, and could mix or swap the make-up of the band edges.", "The remaining notes are on the crystal's structure and ground state.", "The ground state's two gaps alone don't show whether spin–orbit coupling has inverted the bands.", "r²SCAN puts Cu's and Ag's filled d levels too high, so such a compound's gap is typically 0.6 to 1.1 eV too narrow, and can close.", "With spin–orbit coupling a gap in r²SCAN is usually too narrow, unless the bands are inverted, so it needn't be nearer the real one than the gap without."], "structure": {"origin_choice": 2, "cell": {"a": 4.094, "c": 10.139}, "sites": [["Ag", "2a", 0.75, 0.25, 0], ["Bi", "2c", 0.25, 0.25, 0.3823], ["O", "2b", 0.75, 0.25, 0.5], ["Te", "2c", 0.25, 0.25, 0.7968]], "relaxed_in": "r²SCAN", "starting_structure": "a calculated one, made by putting other elements into a structure from the Materials Project or the Crystallography Open Database and relaxing it with the learned potential PET-OMat"}, "values": {"filled_shells": {"Ag 4d": {"electrons_per_atom": 9.9, "centre_eV": -4.49, "lower_mark_eV": -5.5, "upper_mark_eV": -3.0}, "Bi 6s": {"electrons_per_atom": 1.9, "centre_eV": -10.53, "lower_mark_eV": -12.1, "upper_mark_eV": -3.4}, "Bi 6p": {"electrons_per_atom": 1.6, "centre_eV": -4.82, "lower_mark_eV": -7.3, "upper_mark_eV": -1.7}, "O 2p": {"electrons_per_atom": 4.9, "centre_eV": -4.46, "lower_mark_eV": -7.2, "upper_mark_eV": -2.5}, "Te 5s": {"electrons_per_atom": 1.8, "centre_eV": -11.19, "lower_mark_eV": -12.1, "upper_mark_eV": -7.3}, "Te 5p": {"electrons_per_atom": 4.7, "centre_eV": -2.52, "lower_mark_eV": -5.5, "upper_mark_eV": -0.6}}, "shares_within_0.3_eV_of_the_valence_band_top_percent": {"Te 5p": 81, "Ag 4d": 9, "Bi 6p": 4, "O 2p": 3, "the rest": 2}, "shares_within_0.3_eV_of_the_conduction_band_bottom_percent": {"Bi 6p": 74, "Te 5s": 5, "Te 5p": 5, "O 2p": 2, "Ag 4d": 1, "the rest": 14}, "shares_of_the_highest_filled_state_percent": {"Te 5p": 88, "Ag 4d": 9, "O 2p": 1, "Bi 6p": 1, "the rest": 1}, "shares_of_the_lowest_empty_state_percent": {"Bi 6p": 78, "Te 5s": 6, "Te 5p": 1, "the rest": 15}}, "ground_state": {"method": "r²SCAN", "program": "our DFT code", "energy_above_hull_meV_per_atom": 13, "magnetic_order": "none"}, "run_times": {"this_property": ["Our DFT code, r²SCAN single point with density of states (8 atoms, 147 k-points, 1,176-point k-mesh for the density of states): 10 s on 16 vCPUs (AMD EPYC)."]}}